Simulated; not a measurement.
{"formula": "Sr2RuO4", "space_group": "I4/mmm", "property": "the elastic constants, and the bulk, shear and Young's moduli", "method": {"name": "small strains, starting from the crystal as relaxed in vdW-DF3-opt2", "program": "VASP 6.6.1", "run_in": "vdW-DF3-opt2", "as_run": ["VASP strained the relaxed crystal, in vdW-DF3-opt2."], "in_general": "The cell is strained slightly along each independent direction, its atoms are relaxed, and the elastic constants are read from the stresses, in the ground state's own method and magnetic order. The moduli are Hill's means for a dense polycrystal at 0 K. They say how a perfect crystal gives at first, and nothing of when it yields or breaks. Our DFT code, VASP or ABINIT gives the forces and stresses, and our own scripts fit the constants to them. Outside our DFT code they also relax the atoms, and they correct VASP's stress for its cutoff.", "caveats": ["The ground state's runs didn't search the filling of the open d or f shell, so a state of lower energy, perhaps with a gap, may have been missed."]}, "notes": ["VASP strained the relaxed crystal, in vdW-DF3-opt2."], "structure": {"cell": {"a": 3.853, "c": 12.777}, "sites": [["Sr", "4e", 0, 0, 0.3525], ["Ru", "2a", 0, 0, 0], ["O", "4c", 0, 0.5, 0], ["O", "4e", 0, 0, 0.1629]], "relaxed_in": "vdW-DF3-opt2", "starting_structure": "a measured one from the Crystallography Open Database"}, "values": {"bulk_modulus_in_GPa": 144, "shear_modulus_in_GPa": 70, "Young's_modulus_in_GPa": 180}, "notes_on_the_results": {"notes": ["Elastic constants in GPa (atoms relaxed under strains of about 2%, x along a and y in the plane of a and b, averaged over magnetic domains): C₁₁ = 260, C₁₂ = 123, C₁₃ = 72.3, C₃₃ = 248, C₄₄ = 63.5, C₆₆ = 61.2.", "A polycrystal, by Hill's mean: bulk modulus 144 GPa, shear modulus 69.8 GPa, Young's modulus 180 GPa, Poisson's ratio 0.29."]}, "run_times": {"this_calculation": ["The learned potential PET-OMat, finite-difference Hessian to precondition DFT's relaxation, 8 runs (28 atoms): 11 to 13 s each on 4 vCPUs (AMD EPYC), summing to 96 s.", "VASP, vdW-DF3-opt2 relaxation in a fixed cell for the elastic constants, 8 runs (28 atoms, 10×10×10 k-mesh, spin-polarised): from 2.4 h (2 steps) to 4.4 h (4 steps) on 32 vCPUs (Intel Xeon), summing to 28 h.", "Together these used 893 vCPU-hours."]}}